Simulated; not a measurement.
{"material": "amorphous SiO₂/largely crystalline HfO₂ with an oxide layer of 50% Tm and 50% Y", "family": "dipole layers between amorphous silica and largely crystalline hafnia", "design": {"dopant": "Y", "codopant": "Tm", "share": 50}, "added_cations_1e14_per_cm2": {"Tm": 3.63, "Y": 3.63}, "method": "Learned potentials made this structure. NEP89 quenched the two films, and PET-MAD relaxed them, and then, with every mass set to 25 u, melted the middle of the stack at 5000 K, held it at 3200 K for 4.5 ps, cooled it to 1400 K in 9 ps and then to 100 K, and relaxed it. r²SCAN in our DFT code at 500 eV (PAW, Γ point, dipole correction) then relaxed it for up to 12 steps, towards 0.12 eV/Å. Atoms tagged 0 stayed where the potentials put them, and those tagged 2 moved as one body. The undoped stacks' and crystalline oxides' values were calculated beforehand in our DFT code, with the same PAW files. A threshold shift is the vacuum step of a blank, which is the same stack with a layer of HfO₂, less this stack's. The learned potential is poor for open 4f shells, so it melted Lu in place of Tm, and only the DFT relaxation tells the two apart. There Tm is trivalent, with its 4f electrons held in the core, so their levels are left out of the gap.", "check_against_measurements": "This method missed its check: for six elements, differences between mean shifts were 0.32 V off, where 0.25 was allowed and predicting no change gives 0.44. That supports a large change's direction, and not its size. The other quantities are unchecked. No measured shift was compared for Tm. Measured with Y alone, in other stacks: −0.14 V for 0.1 nm of its oxide, and −0.22 V for 0.7 nm (Zheng et al., IEEE Transactions on Electron Devices, 2022).", "limits": "There is no silicon channel, gate metal or fixed charge, and the layer was put at the interface by hand. The potentials have no explicit long-range electrostatics. PET-MAD's energies favour large dipoles more than r²SCAN's do, so it probably exaggerates differences between layers. The slab's free faces can set its gap. The melt's height is fixed by an assumed volume for each oxide, which the added thickness mostly repeats.", "note": "This is one small glass. Its step scatters from glass to glass by 0.6 to 1.2 V, depending on the layer, so only the mean of many is a prediction. A state's shares are as our DFT code divides it among the atoms, and another division would give other shares.", "caution": "Some of these results are doubtful; see the notes after them.", "zero_of_the_shifts": "The blank only adds HfO₂ to HfO₂, which should shift nothing, yet its vacuum step lies 0.26 ± 0.05 V from that of the stack with no layer, for an unknown cause. So the zero of these shifts is unsure by about that much, and those from the blank were mostly more negative than the measured ones.", "threshold_shift_of_all_cells_V": {"mean": -0.305, "standard_error": 0.077, "cells": 127, "mean_from_the_stack_with_no_layer": -0.043}, "r2SCAN": {"vacuum_step_hafnia_less_silica_eV": -0.935, "slab_gap_eV": 4.135, "highest_filled_state_shares": {"Si": 0.01, "O": 0.93, "Hf": 0.01, "Tm": 0.04, "Y": 0.01}, "lowest_empty_state_shares": {"Si": 0.0, "O": 0.42, "Hf": 0.55, "Tm": 0.01, "Y": 0.02}, "threshold_shift_V": -1.04, "largest_force_left_eV_per_angstrom": 1.422, "dopants": {"Tm": {"effective_coordination_number": 5.77, "oxygen_bond_angstrom": 2.254, "share_of_its_oxygens_on_Si": 0.32, "share_of_its_oxygens_on_Hf": 0.63}, "Y": {"effective_coordination_number": 5.68, "oxygen_bond_angstrom": 2.276, "share_of_its_oxygens_on_Si": 0.47, "share_of_its_oxygens_on_Hf": 0.47}}, "Si_O_Si_bridges": 42, "oxygens_on_one_Si": 11, "O_O_bonds": 0}, "structure_from_the_learned_potentials": {"cell_angstrom": [10.5, 10.5, 29.0], "elements": "Si Si O O O Si O Si Si O O Si O O Si O O O O O O Si O O Si Si Si Si O O O Si O O O O Si O Si O O O O O Si O O O Si O O Si O Si O O Si O O O Si O Si O O O O O Si O Si O O O O Hf O Hf O Hf O O Hf O Hf Hf O O Hf O O O Hf O Hf O Hf O O O Hf O Hf O Hf Hf O Hf O O O O O O O O O O O O Hf O O O O Hf Hf O O Hf O O O Hf Hf Hf O Hf O O Hf O O O O Tm Tm O Tm Y O O O Y Y O O O Y O O O Tm O", "tags": "01101100010001111011011010111101100111011111110010010011101000001100010021211111222212222112121221111122111221211121212122121212122221222111221111111111111111111111", "positions_angstrom": [[5.265, 9.789, 6.179], [7.464, 5.814, 9.244], [0.465, 4.92, 11.337], [4.364, 3.748, 6.584], [8.592, 5.389, 10.326], [6.517, 3.46, 14.121], [2.082, 4.79, 7.235], [4.171, 7.804, 8.193], [0.012, 1.104, 6.906], [3.055, 9.581, 12.075], [4.382, 6.175, 7.912], [0.307, 8.926, 5.915], [2.952, 1.602, 7.389], [8.22, 0.992, 12.163], [0.034, 8.346, 10.824], [5.293, 3.738, 13.09], [4.251, 5.882, 11.763], [5.263, 8.869, 7.557], [6.902, 2.716, 10.681], [8.0, 8.338, 13.824], [6.665, 4.502, 8.705], [4.372, 9.172, 12.945], [1.787, 2.928, 9.129], [0.81, 10.486, 6.018], [9.5, 7.841, 13.85], [8.231, 9.89, 6.152], [0.879, 6.33, 11.948], [5.013, 7.076, 10.925], [1.586, 6.31, 13.338], [3.784, 8.564, 14.353], [0.596, 0.721, 8.404], [2.062, 2.343, 13.362], [7.828, 3.467, 13.095], [3.448, 6.298, 5.543], [4.139, 8.991, 5.253], [5.307, 8.183, 12.067], [2.03, 0.056, 11.319], [2.85, 3.628, 12.66], [2.056, 1.378, 8.722], [9.225, 4.249, 16.454], [9.378, 8.295, 9.728], [9.963, 7.418, 12.184], [6.384, 6.676, 10.128], [0.718, 2.837, 14.128], [9.865, 4.386, 10.269], [1.683, 1.397, 12.099], [1.498, 8.148, 5.124], [10.365, 4.466, 8.711], [8.117, 2.517, 11.75], [6.758, 9.815, 5.493], [2.825, 8.132, 7.334], [5.891, 3.367, 9.639], [8.307, 6.558, 8.004], [2.994, 7.885, 5.727], [4.107, 7.852, 9.8], [2.694, 0.464, 9.881], [4.216, 4.246, 12.017], [8.932, 0.849, 6.543], [0.593, 9.802, 11.104], [9.318, 9.075, 5.225], [3.603, 5.219, 6.804], [0.397, 2.699, 6.796], [4.455, 2.186, 7.191], [5.073, 0.924, 6.354], [4.579, 3.779, 10.506], [1.277, 7.295, 10.675], [5.297, 2.321, 8.59], [10.45, 8.149, 7.333], [1.056, 3.74, 7.904], [5.235, 10.408, 13.484], [9.045, 8.014, 8.162], [8.076, 9.159, 7.585], [2.25, 5.897, 23.817], [0.504, 7.53, 18.111], [9.246, 5.897, 23.813], [9.364, 8.729, 18.664], [7.913, 7.472, 17.948], [4.003, 6.276, 19.699], [10.353, 1.956, 17.845], [7.477, 0.878, 19.842], [9.239, 3.087, 23.873], [2.245, 0.646, 23.823], [0.497, 1.938, 23.451], [0.501, 0.685, 21.867], [9.244, 3.583, 18.389], [9.253, 9.776, 22.353], [9.251, 0.648, 23.824], [0.496, 3.411, 22.064], [3.998, 7.187, 23.449], [5.778, 2.094, 20.168], [5.808, 7.341, 19.567], [5.748, 8.336, 23.876], [7.54, 6.233, 19.742], [5.744, 0.646, 23.809], [2.258, 8.874, 18.385], [7.506, 0.679, 21.866], [2.249, 4.524, 22.345], [5.717, 4.855, 20.248], [2.389, 4.833, 20.138], [2.343, 5.971, 15.883], [5.769, 3.492, 18.755], [5.767, 10.092, 20.201], [9.243, 4.522, 22.347], [7.484, 5.933, 21.867], [0.59, 6.147, 19.718], [4.085, 0.798, 19.706], [9.176, 2.104, 20.032], [5.741, 4.526, 22.349], [2.25, 3.089, 23.874], [9.202, 4.822, 20.118], [2.248, 8.339, 23.875], [1.837, 3.048, 16.544], [2.333, 10.036, 20.114], [9.122, 0.585, 15.41], [7.502, 8.657, 22.064], [9.24, 10.04, 20.253], [5.743, 5.894, 23.827], [7.329, 4.879, 18.213], [3.986, 0.677, 21.862], [6.297, 4.669, 15.235], [5.749, 9.768, 22.346], [5.741, 3.087, 23.874], [2.154, 9.695, 16.343], [3.999, 8.653, 22.056], [7.666, 10.046, 18.246], [3.993, 1.937, 23.443], [2.414, 3.51, 18.338], [3.995, 3.401, 22.048], [4.167, 4.825, 18.11], [7.497, 7.186, 23.451], [0.501, 8.657, 22.054], [0.502, 5.934, 21.862], [7.491, 3.407, 22.054], [0.354, 0.988, 19.689], [0.501, 7.19, 23.445], [2.25, 9.775, 22.347], [4.002, 5.93, 21.865], [5.852, 8.612, 17.798], [2.295, 7.363, 19.905], [4.217, 2.278, 18.174], [7.494, 1.94, 23.445], [9.253, 8.337, 23.876], [6.024, 10.009, 16.223], [4.121, 9.974, 18.135], [2.124, 2.017, 19.632], [4.379, 5.889, 16.246], [7.498, 1.012, 16.55], [0.123, 8.917, 14.202], [4.053, 0.016, 15.506], [1.815, 7.89, 14.992], [9.433, 2.969, 10.885], [7.391, 2.33, 18.188], [6.519, 2.024, 14.888], [0.65, 4.635, 15.388], [7.854, 5.991, 16.142], [2.761, 1.381, 14.487], [0.439, 10.03, 18.278], [9.666, 6.512, 14.801], [7.469, 10.437, 13.771], [3.846, 7.466, 17.859], [0.592, 4.632, 18.357], [9.311, 7.328, 20.093], [0.665, 1.148, 15.914], [5.95, 7.24, 16.358]]}, "structure_after_r2SCAN": {"cell_angstrom": [10.5, 10.5, 29.0], "elements": "Si Si O O O Si O Si Si O O Si O O Si O O O O O O Si O O Si Si Si Si O O O Si O O O O Si O Si O O O O O Si O O O Si O O Si O Si O O Si O O O Si O Si O O O O O Si O Si O O O O Hf O Hf O Hf O O Hf O Hf Hf O O Hf O O O Hf O Hf O Hf O O O Hf O Hf O Hf Hf O Hf O O O O O O O O O O O O Hf O O O O Hf Hf O O Hf O O O Hf Hf Hf O Hf O O Hf O O O O Tm Tm O Tm Y O O O Y Y O O O Y O O O Tm O", "tags": "01101100010001111011011010111101100111011111110010010011101000001100010021211111222212222112121221111122111221211121212122121212122221222111221111111111111111111111", "positions_angstrom": [[5.265, 9.789, 6.179], [7.465, 5.828, 9.223], [0.502, 4.976, 11.287], [4.364, 3.748, 6.584], [8.573, 5.42, 10.326], [6.598, 4.228, 13.959], [2.082, 4.79, 7.235], [4.171, 7.804, 8.193], [0.012, 1.104, 6.906], [3.308, 9.796, 12.108], [4.382, 6.175, 7.912], [0.307, 8.926, 5.915], [2.952, 1.602, 7.389], [8.355, 1.384, 12.646], [0.322, 8.318, 10.63], [5.185, 4.33, 13.154], [4.237, 6.174, 11.562], [5.263, 8.869, 7.557], [6.935, 2.504, 10.624], [8.697, 8.461, 13.75], [6.665, 4.502, 8.705], [4.567, 9.269, 13.002], [1.788, 2.928, 9.124], [0.81, 10.486, 6.018], [10.265, 8.258, 13.637], [8.231, 9.89, 6.152], [1.178, 6.313, 11.792], [5.129, 7.323, 10.845], [1.903, 6.275, 13.164], [4.022, 8.375, 14.216], [0.596, 0.721, 8.404], [2.182, 2.657, 13.011], [7.766, 3.999, 12.832], [3.448, 6.298, 5.543], [4.139, 8.991, 5.253], [5.54, 8.384, 12.004], [2.201, 0.124, 11.303], [2.851, 3.884, 12.171], [2.056, 1.378, 8.722], [9.604, 4.865, 15.852], [9.518, 8.288, 9.702], [10.375, 7.512, 12.077], [6.439, 6.819, 10.02], [0.917, 3.13, 13.895], [9.873, 4.454, 10.266], [1.728, 1.483, 11.978], [1.498, 8.148, 5.124], [10.365, 4.466, 8.711], [8.12, 2.728, 11.788], [6.758, 9.815, 5.493], [2.825, 8.132, 7.334], [5.984, 3.328, 9.62], [8.307, 6.558, 8.004], [2.994, 7.885, 5.727], [4.161, 8.058, 9.771], [2.813, 0.503, 9.834], [4.261, 4.576, 11.868], [8.932, 0.849, 6.543], [0.853, 9.762, 10.986], [9.318, 9.075, 5.225], [3.603, 5.219, 6.804], [0.397, 2.699, 6.796], [4.455, 2.186, 7.191], [5.073, 0.924, 6.354], [4.796, 3.968, 10.485], [1.514, 7.217, 10.438], [5.297, 2.321, 8.59], [10.45, 8.149, 7.333], [1.056, 3.74, 7.904], [5.458, 10.473, 13.587], [9.045, 8.014, 8.162], [8.076, 9.159, 7.585], [2.988, 7.181, 23.266], [1.262, 8.654, 17.438], [9.984, 7.181, 23.262], [10.053, 9.988, 18.022], [8.6, 8.642, 17.39], [4.735, 7.46, 19.142], [10.565, 2.793, 17.241], [8.15, 2.081, 19.307], [9.977, 4.372, 23.322], [2.982, 1.931, 23.272], [1.235, 3.223, 22.9], [1.238, 1.969, 21.316], [9.845, 4.662, 17.91], [9.99, 11.06, 21.802], [9.988, 1.932, 23.274], [1.234, 4.696, 21.514], [4.736, 8.471, 22.898], [6.441, 3.356, 19.68], [6.549, 8.552, 19.058], [6.485, 9.621, 23.325], [8.31, 7.458, 19.211], [6.481, 1.931, 23.258], [3.072, 10.072, 17.972], [8.243, 1.964, 21.316], [2.986, 5.809, 21.795], [6.467, 6.105, 19.714], [3.08, 6.061, 19.501], [2.941, 6.342, 15.897], [6.471, 4.709, 18.232], [6.454, 11.356, 19.665], [9.981, 5.806, 21.796], [8.222, 7.217, 21.316], [1.286, 7.278, 19.118], [4.774, 2.103, 19.174], [9.905, 3.385, 19.584], [6.478, 5.811, 21.799], [2.988, 4.373, 23.323], [9.939, 6.084, 19.609], [2.986, 9.623, 23.324], [2.404, 3.617, 16.185], [3.101, 11.319, 19.623], [9.744, 0.697, 15.363], [8.24, 9.942, 21.513], [9.967, 11.273, 19.663], [6.481, 7.179, 23.277], [8.12, 6.036, 17.728], [4.724, 1.962, 21.311], [6.641, 5.584, 14.839], [6.486, 11.052, 21.795], [6.478, 4.371, 23.323], [2.868, 10.529, 15.902], [4.737, 9.938, 21.505], [8.312, 11.212, 17.77], [4.73, 3.222, 22.892], [3.16, 4.796, 17.584], [4.733, 4.685, 21.497], [5.002, 6.069, 17.566], [8.235, 8.47, 22.9], [1.238, 9.942, 21.503], [1.24, 7.218, 21.311], [8.228, 4.691, 21.504], [1.045, 2.238, 19.154], [1.238, 8.475, 22.894], [2.987, 11.059, 21.797], [4.74, 7.214, 21.314], [6.612, 9.671, 17.301], [2.984, 8.564, 19.362], [4.904, 3.527, 17.642], [8.231, 3.225, 22.894], [9.991, 9.621, 23.326], [6.804, 11.078, 15.788], [4.816, 11.257, 17.574], [2.724, 3.313, 18.965], [5.025, 7.033, 15.532], [8.365, 2.201, 16.034], [0.865, 9.41, 13.678], [4.742, 1.303, 15.319], [2.063, 8.426, 15.356], [9.435, 3.032, 10.855], [8.009, 3.453, 17.732], [6.532, 2.965, 14.944], [1.19, 5.076, 15.009], [8.418, 6.817, 15.678], [3.212, 2.008, 14.078], [1.274, 11.184, 17.776], [10.624, 7.274, 14.932], [7.738, 10.381, 13.932], [4.584, 8.678, 17.347], [1.144, 5.651, 17.753], [10.089, 8.59, 19.449], [1.25, 1.674, 15.647], [6.682, 8.343, 15.786]]}, "notes_on_the_results": {"known_limit": "Where our DFT code holds a lanthanide's 4f shell in the core, it uses pslibrary's PAW files with an added f projector. That projector was set by agreement with VASP, so a repeat in VASP isn't wholly independent. "}, "run_times": ["melt and quench of 2 cells with the learned potential PET-MAD, 64 runs (164 atoms): 2,358 to 5,002 s each on 4 vCPUs (AMD EPYC, Intel Xeon).", "r²SCAN relaxation in our DFT code, 128 runs (164 atoms): 153 to 1,364 s each on 16 vCPUs (AMD EPYC, Intel Xeon).", "HSE06 single point in our DFT code, 4 runs (164 atoms): 832 to 1,126 s each on 16 vCPUs (AMD EPYC, Intel Xeon)."]}